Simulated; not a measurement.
{"formula": "HfCoRu2B", "space_group": "P4/mmm", "property": "plasma frequency and Fermi velocity", "method": {"name": "r²SCAN", "program": "The DFT code and BoltzTraP2 26.3.1", "known_error": "In our tests on 28 metals, its plasma frequencies missed the measured ones by 13% in the median and were mostly too high, most of all in the magnets Fe and FeSn, at 1.7 and 2.6 times the measured."}, "notes": ["BoltzTraP2 interpolated the bands from 165 irreducible k-points. The sums over the Fermi surface are at 300 K, without spin–orbit coupling. The plasma frequency is Drude's, unscreened. All electrons are taken to have one mean free path λ, which isn't calculated. Correlations that make electrons heavier are left out.", "These are the figures of the magnetic order that is given, and can change much with that order.", "The remaining notes are on the crystal's structure and ground state.", "r²SCAN puts the magnetic metals Cr, Fe and Co too low in energy beside many of their compounds, so one that has been made can seem unstable, most of all where that element is among its competing phases."], "caution": "The crystal's structure or ground state is in some doubt; see the notes after the results.", "structure": {"cell": {"a": 4.114, "c": 3.846}, "sites": [["Hf", "1a", 0, 0, 0], ["Co", "1c", 0.5, 0.5, 0], ["Ru", "2e", 0, 0.5, 0.5], ["B", "1d", 0.5, 0.5, 0.5]], "relaxed_in": "r²SCAN", "starting_structure": "a calculated one from the Alexandria database"}, "values": {"plasma_frequency_eV": 3.04, "rms_fermi_velocity_1e5_m_per_s": 3.26, "resistivity_times_mean_free_path_1e-16_ohm_m2": 19.6, "lowest_plasma_frequency_eV": 3.03, "highest_plasma_frequency_eV": 3.05, "resistivity_times_mean_free_path_along_best_axis_1e-16_ohm_m2": 19.0, "resistivity_times_mean_free_path_along_worst_axis_1e-16_ohm_m2": 19.9}, "ground_state": {"method": "r²SCAN", "program": "dft", "energy_above_hull_meV_per_atom": 55, "magnetic_order": "antiferromagnetic"}, "notes_on_the_results": {"notes": ["The plasma frequency is 3.03 eV in the ab plane and 3.05 along c, with a root mean square of 3.04. On their own k-mesh, these sums have 0.43 states per eV and atom at the Fermi level.", "The resistivity times λ is 19.9 × 10⁻¹⁶ Ω m² in the ab plane and 19.0 along c, with a harmonic mean of 19.6.", "The remaining notes are on the crystal's structure and ground state.", "Only some starts reach its moments, and DFT often gives such a metal moments that the real one lacks, so this one's may not be real."]}, "run_times": {"this_property": ["r²SCAN single point with band energies, 3 runs (10 atoms, 648 k-points, spin-polarised): from 10 s (bands at 69 k-points) to 23 s (bands at 320 k-points) on 16 vCPUs (AMD EPYC), summing to 50 s.", "BoltzTraP2, band interpolation and Boltzmann transport, 2 runs (10 atoms, 12 bands): 8 s (69 irreducible k-points) and 8 s (165 irreducible k-points) on 4 vCPUs (AMD EPYC).", "Together these used 14 vCPU-minutes."]}}